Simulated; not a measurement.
{"formula": "La3Co4", "space_group": "Immm", "property": "magnetocrystalline anisotropy and orbital moments", "method": {"name": "r²SCAN with spin–orbit coupling, in the projected form, by second variation, summed by tetrahedra, without the spins' canting", "program": "dft", "known_error": "On 20 ferromagnetic metals in our tests, given their measured structures and orders, it had the measured easy direction for 16 and the anisotropy constant within a factor of two for 10, but another order can reverse its sign. r²SCAN has no unique form for spins that can tilt. On 60 random magnets with small cells, in the DFT code but with smearing, older PAW data and coarser k-meshes, the spin–orbit part in its multicollinear form, which we trust less, differed from the projected form's by a median of 21%, and had the other sign for 6."}, "notes": ["The anisotropy is for 0 K, and includes the dipolar energy. We haven't tested the orbital moments against measurements.", "The remaining notes are on the crystal's structure and ground state.", "r²SCAN puts the magnetic metals Cr, Fe and Co too low in energy beside many of their compounds, so one that has been made can seem unstable, most of all where that element is among its competing phases.", "r²SCAN can give a metal moments that are too large, or that the real one lacks, and can choose the wrong order."], "caution": "The crystal's structure or ground state is in some doubt; see the notes after the results.", "values": {"anisotropy_constant_MJ_per_m3": 0.032, "anisotropy_energy_meV_per_magnetic_atom": 0.0076, "easy_axis": "[0 1 0.01]", "hard_axis": "[0 −0.11 1]", "direction_is_clear_of_the_k_point_error": true, "orbital_moments_μB": {"spins along [0 1 0.01]": {"La2": -0.013, "Co1": 0.06, "Co2": 0.07}, "spins along a": {"La2": -0.015, "Co1": 0.069, "Co2": 0.077}}}, "structure": {"cell": {"a": 4.017, "b": 4.379, "c": 17.447}, "sites": [["La", "2a", 0, 0, 0], ["La", "4j", 0.5, 0, 0.186], ["Co", "4i", 0, 0, 0.4333], ["Co", "4j", 0.5, 0, 0.3709]], "relaxed_in": "r²SCAN", "starting_structure": "a calculated one from the Alexandria database"}, "ground_state": {"method": "r²SCAN", "program": "dft", "energy_above_hull_meV_per_atom": 91, "magnetic_order": "antiferromagnetic"}, "notes_on_the_results": {"notes": ["In the calculated order, spins are parallel out to 4.02 Å, and opposed in all of the Co1–Co1 pairs at 4.38 Å and in all of the Co2–Co2 pairs at 4.38 Å. An element's sites are numbered as they come in the structure. The real crystal's pattern can be another.", "Spin–orbit coupling is added to the collinear state by second variation. In r²SCAN the spin moments within atomic spheres are La2 ±0.10, Co1 ±1.66, Co2 ±1.60 μB.", "The easiest direction is [0 1 0.01]. Spins along a cost 0.0076 meV per magnetic atom more, and along [0 −0.11 1], the hardest, 0.0855. The barrier between the first two is K = 0.0319 MJ/m³, to within about 0.0116 from the k-points and how they are summed. The order has less symmetry than the crystal, and this is for the domain whose spins are reversed by the shortest step along [1 1 −1] and kept by that along [111].", "In meV per magnetic atom, the energy along a less that along [0 1 0.01] is made of +0.0387 from spin–orbit coupling in second variation with smearing, +0.0056 from removing the smearing and −0.0366 from the dipolar fields between the atoms (without a sample's shape). Half the change in each element's spin–orbit energy is La +0.0560, Co −0.0236. That splits what two elements cause together equally between them, and would add up to the first part if second order were exact.", "Orbital moments are means over a site's atoms, projected on orthogonalised (Löwdin) atomic orbitals, in second variation, and positive where parallel to the atom's spin.", "The dipolar part is summed over the spin density of the run without spin–orbit coupling. It leaves out each atom's field on itself, taking an atom to be all the points that lie nearest to it. With touching spheres as the atoms, it would be −0.042 meV per magnetic atom, in place of −0.037.", "In its projected form, r²SCAN sees the spin density only along the direction that is being tested, so a tilt of the spins away from that direction has no exchange field. Symmetry lets the spins cant when they lie along some of these directions. The projected form leaves out the energy of that canting, which can exceed the whole anisotropy, and reverse its sign.", "The finest k-mesh has 1,200 points. The directions' energies are summed on it by tetrahedra, which have no smearing but converge more slowly with the k-mesh. The density, the spin and orbital moments and the elements' shares have a Gaussian smearing of 0.1 eV. The PAW data and the cutoff, of 561 eV, are the defaults of the DFT code.", "The remaining notes are on the crystal's structure and ground state.", "In its magnetic order, a distortion strains the crystal by up to 0.4% and shifts atoms by up to 0.04 Å, which is averaged out in the structure that is given."]}, "run_times": {"this_property": ["r²SCAN single point (14 atoms, 150 k-points, spin-polarised): 75 s on 8 vCPUs (Intel Xeon).", "NumPy and SciPy, dipolar sum over the spin density: 9 s on 8 vCPUs (Intel Xeon).", "r²SCAN single point with force-theorem magnetic anisotropy, continued from the converged state (14 atoms, 150 k-points, 1,200-point k-mesh for the non-self-consistent bands, spin-polarised): 20 min on 8 vCPUs (Intel Xeon).", "Together these used 2.9 vCPU-hours."]}}